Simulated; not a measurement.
{"what": "The least recoil energy that knocks Al off a surface, as in sputtering and in the ion step of plasma atomic layer etching", "surface": "bare Al(110), then modified (added O: 2 in the cell, or 2.2 per nm²)", "kick": "It's given to the Al atom, along the outward normal.", "series": "Other records change the material, its ending, the modifier, its coverage, the kicked atoms or the angle.", "method": "Born–Oppenheimer molecular dynamics in plane-wave PAW DFT, with r²SCAN in VASP, a cutoff of 400 eV and no dipole correction. It has a shifted 2×2 mesh, Gaussian smearing of 0.2 eV, whose free energy it follows, and the PAW files Al and O.", "search": "The kicked atoms are given one common velocity, and the rest start still, at 0 K. Velocity Verlet moves them on VASP's forces, with no thermostat and a time step that keeps each move under about 0.1 Å. As bonds stretch, the electrons are solved again from spin-polarised starts, and a lower state is taken. A trial near the threshold then goes back to about where that state became the lower. The energy that it still gains is added to the outward motion of the kicked atoms and their ligands. A trial ends once the leading atom has turned back, or has come clear, with whatever it carries, by 2.5 Å more than the covalent radii's sum and at least 4 Å, or by 0.8 Å less once it's over the whole slab and pulled by under 0.2 eV/Å. One that does neither in 1.6 ps or 700 steps, or that nears the slab's next image, counts as not leaving. One that is clear counts as leaving if it has energy to spare. That is its kinetic energy along the normal, less the binding that remains and the numerical drift of the total energy, of which a hot molecule, or one with atoms that weren't kicked, is charged only its rise's share. The binding comes from the slab and the fragment calculated apart, each neutral and as it stands. Kicks are tried until one that takes it off and one that doesn't lie within 6%. That assumes that a stronger kick never does less, which can fail where the atom runs into others or can take them with it. Where that seemed likely, a weaker kick was tried too.", "limits": "This is one site and one direction, and counts only the first flight. What leaves is taken to be neutral, and the electrons stay in their lowest state that was found. Their total spin is free to change, which a real flight may be too quick for, and would then cost more. There are no vibrations, which would spread the threshold, and no spin–orbit coupling, which would lower it for a heavy open-shell atom. It isn't the ion energy at which sputtering begins, since an ion passes on only part of its energy, and that has to be turned outwards.", "check_against_measurements": "Three thresholds in r²SCAN were checked against electron-beam damage. A threshold's largest part is the energy to free an atom, which was checked by 24 elements' cohesive energies, without zero-point or spin–orbit terms. In r²SCAN those are a mean of 0.36 eV (6%) off, and the differences between elements 0.51 eV (25%), of which 94% have the right sign. The three thresholds meet the marks that were set beforehand, but those differences miss theirs, of 20%, so a comparison between elemental solids is rough. Al's own cohesive energy is 3.61 eV, 6.5% over the measured one (Kittel, 2005). Its bonds to other elements weren't checked.", "slab": "Al₆₄O₂, over 90 Å². The slab was cut from the bulk crystal, with 8 atomic layers. The lowest 3 are held at the bulk's places. The modified layer is the lowest, in r²SCAN+rVV10 in our DFT code, of those that learned potentials proposed after 6,607 trial structures. A plasma leaves a layer that is less ordered, and often thicker. Its lattice is r²SCAN+rVV10's, from our DFT code. Its free atoms were relaxed in r²SCAN in VASP, to a largest force of 0.03 eV/Å.", "threshold_in_r²SCAN": {"eV": 8.29, "between_eV": [8.249, 8.335], "found": "where the spare energy vanishes, by interpolation", "the_Al_leaves_just_above_it_as": "Al", "ratio_to_the_frozen_removal_energy": 1.54}, "the_kicked_atoms": {"about": "In r²SCAN, before the kick. Bonds are judged by distance, up to 1.25 times the covalent radii's sum, but none is counted between a compound's cations, and only one for an H on a non-metal. Bader's charges scatter by about 0.1 e between like atoms.", "kicked_mass_Da": 27.0, "depth_of_the_Al_under_the_highest_atom_Å": 1.29, "bonds_to_the_rest_Å": {"Al–Al": [2.75, 2.75, 2.75, 2.75, 2.84, 2.84], "Al–O": [1.89, 1.89]}, "in_the_way": "Going straight, a kicked Al would pass 1.38 Å from O 65. They're 1.89 Å apart at rest, and their covalent radii sum to 1.87. So it probably has to squeeze past, and the threshold may not be a measure of its bonds alone.", "Bader_charges_e": {"the_kicked_Al": 1.41, "mean_of_the_atoms_that_hold_it": {"Al": 0.33, "O": -1.77}}}, "frozen_removal_energy": {"about": "The energy to take the kicked atoms far away with every atom frozen, theirs and the slab's, as single points on the r²SCAN structure. The slab and the free atoms are each neutral, and each the lowest that a few starting spins led to. The other methods start from r²SCAN's electronic states, and only rVV10 has long-range dispersion. Nothing relaxes, so it's more than a desorption energy.", "eV": {"r²SCAN": 5.37, "r²SCAN+rVV10": 5.56, "PBEsol": 5.57, "RPBE": 4.51}, "the_methods": "agree that it costs energy", "spread_eV": 1.06, "spread_%_of_r²SCAN's": 19.7, "moments_in_r²SCAN_μB": {"free Al": 1, "the slab that is left": 0.06}}, "trials_in_r²SCAN": [{"kick_eV": 7.819, "outcome": "Al comes clear, but would fall back", "after_fs": 159, "steps_calculated": 73, "highest_rise_Å": 6.1, "drift_of_the_total_energy_%_of_the_kick": 8.8}, {"kick_eV": 8.249, "outcome": "Al comes clear, but would fall back", "after_fs": 172, "steps_calculated": 75, "highest_rise_Å": 5.73, "kinetic_energy_along_the_normal_eV": 0.17, "binding_that_remains_eV": 0.23, "spare_eV": -0.03, "gained_by_changes_of_spin_state_eV": 0.04, "drift_of_the_total_energy_%_of_the_kick": -0.4}, {"kick_eV": 8.335, "outcome": "Al leaves", "after_fs": 171, "steps_calculated": 75, "highest_rise_Å": 5.83, "kinetic_energy_along_the_normal_eV": 0.22, "binding_that_remains_eV": 0.21, "spare_eV": 0.04, "gained_by_changes_of_spin_state_eV": 0.04, "drift_of_the_total_energy_%_of_the_kick": -0.3}], "the_slowest_flight_that_left": {"about": "In r²SCAN, after the kick of 8.335 eV. The rise, the kinetic energy and the pull are along the normal, for the centre of mass of the kicked atoms with any ligands that hung on them, less any that have broken away. Their moment is that within the PAW spheres, which hold only part of it.", "columns": ["fs", "rise_Å", "kinetic_energy_eV", "the_cell's_potential_energy_eV", "pull_back_eV_per_Å", "moment_μB"], "rows": [[7.16, 0.54, 6.79, 1.36, 6.13, 0.0], [15.94, 1.06, 3.84, 1.37, 2.9, 0.0], [24.91, 1.51, 3.24, 1.42, 0.58, 0.0], [36.33, 2.05, 2.97, 3.75, 0.5, 0.0], [48.25, 2.58, 2.75, 4.21, 0.31, 0.0], [58.51, 3.03, 2.58, 3.29, 0.51, 0.0], [71.41, 3.57, 2.25, 5.38, 0.72, 0.0], [83.03, 4.02, 1.85, 4.09, 1.13, 0.0], [99.32, 4.54, 1.09, 6.29, 1.65, 0.0], [119.92, 5.02, 0.55, 4.9, 0.52, 0.09], [149.8, 5.54, 0.32, 7.29, 0.47, 0.1]], "hardest_pull_eV_per_Å": 6.76, "at_a_rise_of_Å": 0.71, "as_Al_comes_clear": {"angle_from_the_normal_deg": 3, "kinetic_energy_of_its_sideways_motion_eV": 0.0, "kinetic_energy_of_the_slab_eV": 2.94, "largest_move_of_an_atom_of_the_slab_Å": 0.49}}, "least_energy_of_a_particle_that_could_give_the_kick": {"about": "By the kinematics of one elastic head-on collision, from the r²SCAN threshold. They hold only for one direct hit from behind the atom, as by an electron that has crossed a thin foil, and aren't thresholds for a plasma's ions.", "an_ion_eV": {"He": 18.4, "Ne": 8.46, "Ar": 8.61, "Kr": 11.2, "Xe": 14.6}, "an_electron_keV": 93.4}, "tests_of_the_method": {"The frozen removal energy in r²SCAN on a shifted 3×4 mesh": {"eV": 5.36, "difference_eV": -0.01, "difference_%": -0.1}}, "structure": {"about": "In Å, with atoms counted from 0.", "cell": [[11.281, 0.0, 0.0], [0.0, 7.977, 0.0], [0.0, 0.0, 24.3]], "symbols": ["Al", "Al", "Al", "Al", "Al", "Al", "Al", "Al", "Al", "Al", "Al", "Al", "Al", "Al", "Al", "Al", "Al", "Al", "Al", "Al", "Al", "Al", "Al", "Al", "Al", "Al", "Al", "Al", "Al", "Al", "Al", "Al", "Al", "Al", "Al", "Al", "Al", "Al", "Al", "Al", "Al", "Al", "Al", "Al", "Al", "Al", "Al", "Al", "Al", "Al", "Al", "Al", "Al", "Al", "Al", "Al", "Al", "Al", "Al", "Al", "Al", "Al", "Al", "Al", "O", "O"], "positions": [[1.41, 1.994, 2.0], [1.41, 5.983, 2.0], [4.23, 1.994, 2.0], [4.23, 5.983, 2.0], [7.051, 1.994, 2.0], [7.051, 5.983, 2.0], [9.871, 1.994, 2.0], [9.871, 5.983, 2.0], [2.82, 3.988, 3.41], [2.82, 0.0, 3.41], [5.64, 3.988, 3.41], [5.64, 0.0, 3.41], [8.461, 3.988, 3.41], [8.461, 0.0, 3.41], [0.0, 3.988, 3.41], [0.0, 0.0, 3.41], [4.23, 5.983, 4.82], [4.23, 1.994, 4.82], [7.051, 5.983, 4.82], [7.051, 1.994, 4.82], [9.871, 5.983, 4.82], [9.871, 1.994, 4.82], [1.41, 5.983, 4.82], [1.41, 1.994, 4.82], [5.641, 0.009, 6.261], [5.641, 3.979, 6.261], [8.461, 0.009, 6.261], [8.461, 3.979, 6.261], [0.008, 0.0, 6.238], [0.008, 3.989, 6.238], [2.813, -0.001, 6.238], [2.813, 3.989, 6.238], [7.052, 1.994, 7.766], [7.051, 5.982, 7.681], [9.872, 1.994, 7.751], [9.869, 5.983, 7.71], [1.411, 1.994, 7.75], [1.411, 5.982, 7.727], [4.232, 1.994, 7.752], [4.234, 5.982, 7.709], [8.441, 3.957, 9.169], [8.44, 0.031, 9.168], [0.001, 3.977, 9.129], [0.001, 0.011, 9.129], [2.823, 3.977, 9.129], [2.823, 0.01, 9.129], [5.665, 3.957, 9.168], [5.665, 0.031, 9.168], [9.912, 5.982, 10.514], [9.844, 1.994, 10.622], [1.413, 5.982, 10.596], [1.414, 1.994, 10.631], [4.195, 5.982, 10.514], [4.264, 1.994, 10.623], [7.054, 5.982, 10.467], [7.054, 1.995, 11.157], [0.019, -0.005, 11.903], [0.019, 3.992, 11.903], [2.809, -0.006, 11.903], [2.809, 3.993, 11.903], [5.499, -0.149, 11.913], [5.498, 4.137, 11.913], [8.609, -0.149, 11.913], [8.61, 4.137, 11.913], [7.054, 3.376, 12.443], [7.054, 0.614, 12.443]], "held_atoms": [0, 1, 2, 3, 4, 5, 6, 7, 8, 9, 10, 11, 12, 13, 14, 15, 16, 17, 18, 19, 20, 21, 22, 23], "kicked_atoms": [55], "direction_of_the_kick": [0, 0, 1], "moves_of_over_0.2_Å_by_the_end_of_the_trial_at_8.335_eV": {"Al 33": [0.0, 0.0, 0.2], "Al 35": [-0.07, 0.0, 0.2], "Al 39": [0.07, 0.0, 0.21], "Al 40": [-0.05, -0.03, 0.22], "Al 41": [-0.05, 0.03, 0.22], "Al 46": [0.05, -0.03, 0.22], "Al 47": [0.05, 0.03, 0.22], "Al 48": [-0.11, 0.01, 0.26], "Al 52": [0.1, 0.01, 0.26], "Al 54": [0.0, 0.01, 0.37], "Al 55": [0.0, -0.05, 5.83], "Al 60": [0.11, 0.18, 0.37], "Al 61": [0.1, -0.16, 0.36], "Al 62": [-0.11, 0.18, 0.37], "Al 63": [-0.1, -0.16, 0.36], "O 64": [0.0, 0.19, 0.45], "O 65": [0.0, -0.14, 0.45]}}, "run_times": ["r²SCAN relaxation in VASP (66 atoms): 723 s on 32 vCPUs (AMD EPYC).", "single point in VASP (r²SCAN), 7 runs (65 to 66 atoms): 193 to 499 s each on 32 vCPUs (AMD EPYC, Intel Xeon).", "single points of a free atom or molecule in VASP, in several spin states (r²SCAN) (1 atoms): 30 s on 16 vCPUs (AMD EPYC).", "a leg of a r²SCAN trajectory in VASP, 3 runs (66 atoms): 3,761 to 4,525 s each on 32 vCPUs (AMD EPYC, Intel Xeon).", "single points in VASP (r²SCAN, r²SCAN+rVV10, PBEsol, RPBE), 2 runs (65 to 66 atoms): 235 s each on 32 vCPUs (AMD EPYC).", "single points of a free atom or molecule in VASP, in several spin states (r²SCAN, r²SCAN+rVV10, PBEsol, RPBE) (1 atoms): 40 s on 16 vCPUs (AMD EPYC).", "r²SCAN single point in VASP, with Bader's charges by critic2 (66 atoms): 267 s on 32 vCPUs (AMD EPYC)."]}